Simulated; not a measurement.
{"formula": "BaGa2SiO6", "space_group": "C2/c", "property": "electric field gradients and quadrupole couplings", "method": {"name": "r²SCAN", "program": "dft", "known_error": "In our tests on 74 crystals, 83 quadrupole couplings of various elements lay typically 10% from the measured ones, and within 25% four times in five, though small ones can be far off."}, "notes": ["The gradients are for atoms at rest. Vzz is the tensor's principal value of largest size. A coupling is the size of eQVzz/h, for the isotope's tabulated quadrupole moment Q (Stone, IAEA, INDC(NDS)-0833, 2021). A site's number counts its element's sites in the structure's order.", "The remaining notes are on the crystal's structure and ground state.", "The gap in r²SCAN is typically 20 to 30% too narrow, by our tests."], "caution": "Some of these results are doubtful; see the notes after them.", "structure": {"cell": {"a": 11.17, "b": 9.507, "c": 6.529, "beta": 122.03}, "sites": [["Ba", "4e", 0, 0.1897, 0.25], ["Ga", "8f", 0.2061, 0.44, 0.1369], ["Si", "4e", 0, 0.8074, 0.25], ["O", "8f", 0.0979, 0.2829, 0.9912], ["O", "8f", 0.1001, 0.0936, 0.6992], ["O", "8f", 0.1808, 0.4384, 0.3984]], "relaxed_in": "r²SCAN", "starting_structure": "a calculated one from the Alexandria database"}, "values": {"sites": {"Ba": {"Vzz_1e21_V_per_m2": -17.2, "asymmetry": 0.71, "isotope": "137Ba", "quadrupole_coupling_size_MHz": 98.2, "highest_NQR_line_MHz": 53.1}, "Ga": {"Vzz_1e21_V_per_m2": -7.73, "asymmetry": 0.98, "isotope": "69Ga", "quadrupole_coupling_size_MHz": 32.0, "highest_NQR_line_MHz": 18.4}, "Si": {"Vzz_1e21_V_per_m2": -0.72, "asymmetry": 0.27}, "O1": {"Vzz_1e21_V_per_m2": 7.93, "asymmetry": 0.17, "isotope": "17O", "quadrupole_coupling_size_MHz": 4.91, "highest_NQR_line_MHz": 1.46}, "O2": {"Vzz_1e21_V_per_m2": 7.35, "asymmetry": 0.23, "isotope": "17O", "quadrupole_coupling_size_MHz": 4.55, "highest_NQR_line_MHz": 1.35}, "O3": {"Vzz_1e21_V_per_m2": 10.7, "asymmetry": 0.51, "isotope": "17O", "quadrupole_coupling_size_MHz": 6.65, "highest_NQR_line_MHz": 1.91}}}, "ground_state": {"method": "r²SCAN", "program": "dft", "energy_above_hull_meV_per_atom": 75, "magnetic_order": "none"}, "notes_on_the_results": {"notes": ["By Löwdin's projections, Ga's p orbital along the axis of Vzz holds 0.44 electrons, and the two across it 0.40 each on average. These counts move charge from anions to cations, so they compare only between sites with like neighbours, and to about 0.03 electron. In our tests an imbalance of under 0.2 electron followed the gradient poorly.", "Where the asymmetry is near 1, Vzz's sign and axis say little."]}, "run_times": {"this_property": ["r²SCAN single point with electric field gradients (20 atoms, 150 k-points): 10 s on 16 vCPUs (AMD EPYC).", "r²SCAN single point (20 atoms, 150 k-points): 13 s on 16 vCPUs (AMD EPYC).", "Together these used 6.1 vCPU-minutes."]}}